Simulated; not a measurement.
{"formula": "Sr4Ni", "space_group": "Pm-3m", "property": "Bader charges", "method": {"name": "r²SCAN, with Bader's analysis of the density", "program": "our DFT code", "known_error": "In our tests on over 100 crystals, our DFT code's and VASP's mean charges of an element differed by 0.01 e in the median, and by about 0.3 e at most, in perchlorates, where our DFT code's match a calculation with all the electrons."}, "notes": ["Sites are numbered by element in the order of the structure's list, and are given only where an element's atoms differ by 0.05 e or more.", "A Bader charge is not an oxidation state: in a salt it's usually smaller, and in an alloy it also counts how the atoms share the space.", "Our own script averages the atoms' charges, and gives any maximum of the density on a bond between two like atoms of a non-metal or metalloid to those atoms.", "Electrons between the atoms, as in an electride, count as an atom's unless the density has a maximum there."], "caution": "The crystal's structure or ground state is in some doubt; see the notes after the results.", "values": {"mean_charges_e": {"Sr": 0.62, "Ni": -2.48}, "charges_of_unlike_sites_e": {"Sr1": -0.35, "Sr2": 0.94}, "mean_basin_volumes_Å3": {"Sr": 40.3, "Ni": 56.4}}, "structure": {"cell": {"a": 6.016}, "sites": [["Sr", "1a", 0, 0, 0], ["Sr", "3c", 0, 0.5, 0.5], ["Ni", "1b", 0.5, 0.5, 0.5]], "relaxed_in": "r²SCAN", "starting_structure": "a calculated one from the Alexandria database"}, "ground_state": {"method": "r²SCAN", "program": "our DFT code", "energy_above_hull_meV_per_atom": 62, "magnetic_order": "none"}, "notes_on_the_results": {"notes": ["The remaining notes are on the crystal's structure and ground state.", "Another structure of this formula, one from Alexandria in space group Cmce, lies 18 meV per atom below the crystal."]}, "run_times": {"this_property": ["Our DFT code, r²SCAN single point with Bader charges (5 atoms, 500 k-points): 10 s on 4 vCPUs (Intel Xeon)."]}}